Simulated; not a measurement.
{"series": "The size of Mn on a site in metals", "what_changes": "the host", "about": "These values are gathered from the members' own records, and the series may have further members that aren't given here. A pair of members is compared in the methods that have both. The methods disagree on it if two put it in opposite orders, each by more than any stated margin, and it's otherwise too close to tell if one is within that margin. Signs are counted likewise. A percentage is null where the mean size is within the margin. Agreement between methods doesn't show that they're right.", "quantities": [{"quantity": "the relaxation volume, in Å³", "methods_and_checks": ["Plane-wave PAW DFT, from supercells' stresses, with each method on its own lattice. On about 4×4×4 k-points the main method (PBEsol, or RPBE in Fe, Co and Ni) missed 63 measured volumes of solutes and vacancies in elemental metals by just over 25% of their mean size on average, with every clear sign right, which narrowly fails a mark that was set beforehand. It was worst in iron and for both vacancies that were checked, whose contractions came out about twice the measured ones. No compound was checked. The series' departures from straight lines depend on the k-mesh, and are unsure."], "members": [{"member": "bcc Fe", "RPBE": 3.9, "PBEsol": -0.2}, {"member": "bcc Mo", "PBEsol": -3.4, "r²SCAN": -1.8, "RPBE": -2.5}, {"member": "bcc Nb", "PBEsol": -7.4, "r²SCAN": -3.8, "RPBE": -7.6}, {"member": "bcc Ta", "PBEsol": -7.3, "r²SCAN": -7.5, "RPBE": -7.5}, {"member": "bcc W", "PBEsol": -3.5, "r²SCAN": -2.2, "RPBE": -2.9}, {"member": "fcc Ag", "note": "In this host even 6×6×6 k-points leave a solute's relaxation volume somewhat uncertain."}, {"member": "fcc Al", "PBEsol": -10.3, "r²SCAN": -4.1, "RPBE": -8.0}, {"member": "fcc Au", "PBEsol": -2.3, "r²SCAN": -1.8, "RPBE": -2.3}, {"member": "fcc Co", "RPBE": 2.5, "PBEsol": 1.9}, {"member": "fcc Cu", "PBEsol": 2.2, "r²SCAN": 3.5, "RPBE": 2.9}, {"member": "fcc Ir", "PBEsol": -2.3, "r²SCAN": -0.9}, {"member": "fcc Ni", "RPBE": 2.2}, {"member": "fcc Pt", "PBEsol": -1.9, "RPBE": -1.4}, {"member": "fcc Rh", "PBEsol": -1.4, "r²SCAN": 0.0, "RPBE": -0.7}, {"member": "hcp Co", "RPBE": 0.5, "PBEsol": -0.7}, {"member": "hcp Ru", "PBEsol": -2.5, "r²SCAN": -0.3, "RPBE": -1.5}, {"member": "hcp Ti", "PBEsol": -5.0, "r²SCAN": -2.5, "RPBE": -4.0}]}]}